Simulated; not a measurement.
{"formula": "Sc5Ge3", "space_group": "I4/mcm", "property": "orbital make-up of the electronic states", "method": {"name": "r²SCAN, with Löwdin's projections of the states", "program": "our DFT code", "known_error": "In our tests on 61 crystals, our DFT code and VASP agreed within 0.05 eV on a centre and 1 point on a share nine times in ten, but another choice of orbitals often changes a share by 10 to 60% of itself, and typically moves a centre by 0.1 eV, or by 0.3 for an early metal's d and 0.7 for a metal's p."}, "notes": ["Our DFT code projects the states on free atoms' orbitals, made orthogonal by Löwdin's method, and our own script averages over energy, so counts and shares are approximate.", "A shell's centre is the mean energy of the middle 80% of its filled states, over all its element's atoms, and its marks are the means around their 10% and 90% points. Its count includes its share of the bonds, so a formally empty shell has one too.", "Energies are from the Fermi level, and states are counted down to −17 eV. A shell may have gaps between its marks, so its centre is a mean and needn't be a level. Weight in a distant band can pull a mark far out, and the centre too.", "Densities of states are of both spins, and are converged to about 5%, except beside narrow peaks and in dips. Those at the Fermi level are averaged over about 0.1 eV, so beside a steep edge they take in its tail.", "The rest of the states lies in shells that aren't named, such as most elements' outer s, or in no orbital, as between the atoms. Most metals' empty p shells aren't projected on, so their neighbours' counts and shares take in part of that weight.", "The d shell of Sc is wide enough to take in part of the neighbours' states, so its weight in the filled states and at the Fermi level can be too high."], "caution": "The crystal's structure or ground state is in some doubt; see the notes after the results.", "values": {"filled_shells": {"Sc 3d": {"electrons_per_atom": 1.8, "centre_eV": -1.7, "lower_mark_eV": -5.5, "upper_mark_eV": -0.2}, "Ge 4s": {"electrons_per_atom": 1.4, "centre_eV": -8.75, "lower_mark_eV": -10.0, "upper_mark_eV": -6.5}, "Ge 4p": {"electrons_per_atom": 3.4, "centre_eV": -2.62, "lower_mark_eV": -4.3, "upper_mark_eV": -1.2}}, "states_at_the_fermi_level_per_eV_per_atom": 0.68, "mean_states_per_eV_per_atom_in_ranges_from_the_fermi_level": {"−1.5 to 0 eV": 0.54, "−0.3 to 0 eV": 0.62, "0 to 0.3 eV": 0.93, "0 to 1.5 eV": 0.82}, "shares_at_the_fermi_level_percent": {"Sc 3d": 87, "Ge 4p": 6, "the rest": 7}, "states_at_the_fermi_level_per_eV_per_atom_of_its_element": {"Sc 3d": 0.95, "Ge 4s": 0.006, "Ge 4p": 0.1}}, "structure": {"cell": {"a": 7.21, "c": 12.445}, "sites": [["Sc", "4c", 0, 0, 0], ["Sc", "16l", 0.1601, 0.6601, 0.147], ["Ge", "4a", 0, 0, 0.25], ["Ge", "8h", 0.3586, 0.8586, 0]], "relaxed_in": "r²SCAN", "starting_structure": "a calculated one from the Alexandria database"}, "ground_state": {"method": "r²SCAN", "program": "our DFT code", "energy_above_hull_meV_per_atom": 90, "magnetic_order": "ferromagnetic", "kind_of_order_is_decided_in_this_method": false}, "notes_on_the_results": {"notes": ["Within 1.5 eV of the Fermi level the density of states, per eV and atom and averaged over about 0.1 eV, is highest (1.29) at +0.45 eV. It stays above half of that from −0.03 to +0.97 eV. Within 1.5 eV of the Fermi level it is lowest (0.28) at −1.15 eV.", "The remaining notes are on the crystal's structure and ground state.", "The crystal lies 90 meV per atom above another structure of this formula, one from the Materials Project in space group P6_3/mcm.", "The magnetic order is undecided, since a rougher run with opposed spins, which are slight within the atomic spheres, ended near or below parallel spins and wasn't followed up. DFT often gives a metal weak moments that the real one lacks, so this one's may not be real."]}, "run_times": {"this_property": ["Our DFT code, r²SCAN single point with density of states (16 atoms, 6×6×6 k-mesh, 11×11×11 k-mesh for the density of states, spin-polarised): 69 s on 16 vCPUs (AMD EPYC)."]}}